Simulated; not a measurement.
{"formula": "Mn(NH2SO3)2·4H2O", "space_group": "P2_1/c", "property": "refractive index and optical absorption", "method": {"name": "r²SCAN+U+rVV10 by independent particles, moved to HSE06's gap, without excitons, local fields, phonons or spin–orbit coupling", "program": "dft", "known_error": "We have no test on magnets, and in our tests on 54 other crystals with direct gaps over 1.2 eV, it missed the refractive index measured below the gap by 3% on average."}, "notes": ["In a magnet one shift for all transitions is crude, and those within an ion's own shell, which colour many such crystals, are missing.", "The onsets share the error of HSE06's gap. We have no test on such salts of divalent manganese, and in our tests on ten ionic halides without moments, to which it gave 4 to 6 eV, HSE06 was 1.1 to 2.6 eV narrower than the measured band gap.", "The remaining notes are on the crystal's structure and ground state.", "In our tests on oxides of divalent Mn or Ni, the gap in r²SCAN with a U was mostly too narrow, by up to 1.8 eV.", "r²SCAN+U+rVV10 can choose the wrong magnetic order, or give one to a crystal that really has none."], "caution": "The crystal's structure or ground state is in some doubt; see the notes after the results.", "structure": {"cell": {"a": 6.014, "b": 5.202, "c": 15.25, "beta": 91.97}, "sites": [["N", "4e", 0.2602, 0.0688, 0.3133], ["H", "4e", 0.1068, 0.1277, 0.2898], ["H", "4e", 0.2375, 0.7162, 0.1275], ["H", "4e", 0.2291, 0.5597, 0.0395], ["H", "4e", 0.3091, 0.1933, 0.4236], ["H", "4e", 0.4133, 0.2183, 0.0176], ["H", "4e", 0.3759, 0.1176, 0.2688], ["Mn", "2a", 0, 0, 0], ["S", "4e", 0.254, 0.7507, 0.3245], ["O", "4e", 0.0624, 0.7073, 0.3795], ["O", "4e", 0.2268, 0.7346, 0.0637], ["O", "4e", 0.2186, 0.6315, 0.2379], ["O", "4e", 0.2771, 0.2309, 0.4856], ["O", "4e", 0.4674, 0.6809, 0.3649]], "relaxed_in": "r²SCAN+U+rVV10 (U = 1.7 eV on Mn)", "starting_structure": "a calculated one from the Materials Project"}, "values": {"refractive_index_at_long_wavelengths": 1.57, "electronic_permittivity": 2.46, "refractive_index_at_589_nm": 1.58, "refractive_index_at_589_nm_by_polarisation": {"along b": 1.56, "at 7° from a": 1.58, "nearly perpendicular to the ab plane": 1.6}, "birefringence_at_long_wavelengths": 0.043, "birefringence_at_589_nm": 0.044, "abbe_number": 78, "onset_of_direct_absorption_at_1_per_μm_eV": 7.55, "onset_above_band_gap_eV": 1.9, "onset_of_direct_absorption_at_10_per_μm_eV": 8.74, "direct_absorption_at_589_nm_per_μm": 0, "efficiency_of_an_ideal_solar_cell_0.5_μm_thick_by_direct_absorption_percent": 0.0}, "ground_state": {"method": "r²SCAN+U+rVV10", "program": "dft", "energy_above_hull_meV_per_atom": 60, "magnetic_order": "ferromagnetic", "kind_of_order_is_decided_in_this_method": false}, "notes_on_the_results": {"notes": ["Every transition is moved up by 1.26 eV, which makes the least direct gap 5.65 eV, as in HSE06. That is also its band gap.", "The transition across r²SCAN+U+rVV10's least direct gap, at Γ, is forbidden or nearly so: its Kane energy 2|p|²/m is under 0.01 eV. The first transition at that point whose mean Kane energy is 1 eV or more lies 2.69 eV higher.", "Direct absorption that is under 1 per μm, but can still matter in a thick piece, begins at the least direct gap of 5.65 eV.", "Some polarisation reaches 1 per μm at 7.41 eV, and at 7.76 eV all of them do, a spread of 0.35 eV. The first polarisation lies along b and the last at 12° from c, 90° apart.", "Up to 13 eV, the mean ε₂, smoothed by 0.1 eV, has a peak of 3.1 at 11.3 eV.", "The remaining notes are on the crystal's structure and ground state.", "The magnetic order is undecided, since the lowest states are too close to rank with confidence.", "The gap depends on the order: in r²SCAN+U+rVV10 and on the same k-points, another state, with opposed spins and no net moment, has a gap that is 0.19 eV wider."]}, "run_times": {"this_property": ["HSE06 single point with band energies (54 atoms, 12 k-points, bands at 6 k-points, spin-polarised): 89 s on 16 vCPUs (Intel Xeon).", "r²SCAN+U+rVV10 single point with independent-particle optics (54 atoms, 96 k-points, 246 bands, k·p interpolation between the k-points, spin-polarised): 2.9 min on 16 vCPUs (Intel Xeon).", "r²SCAN+U+rVV10 single point with independent-particle optics (54 atoms, 96 k-points, 1 k-point for the optics, 89 empty bands, spin-polarised): 2.0 min on 16 vCPUs (Intel Xeon).", "Together these used 1.7 vCPU-hours."]}}